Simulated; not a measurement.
{"formula": "C12H26Br2CaN6O8", "space_group": "P-1", "property": "relaxed structure and formation energy", "method": {"name": "r²SCAN+rVV10", "program": "dft", "known_error": "On molecular and organic crystals with hydrogen in our tests, none with a Hubbard U, it put 14 formation energies 0.1 eV per atom below their measured enthalpies, and made volumes 5% too small, on average. Its competing phases and elements may have used one too. Put on one zero, their energies agreed within 0.13 meV per atom in nine of ten, but about one magnetic run in fifty ended in another state."}, "notes": ["The hull is built from a list of measured and predicted phases of these elements, in the same method. Most of those were relaxed by a learned potential and then loosely by DFT, which in a few left the potential's cell as it was.", "The formation energy leaves out zero-point energy, which matters with so much hydrogen, and in our tests those of compounds rich in N–H bonds lay 0.06 to 0.19 eV per atom below their measured enthalpies.", "An organic compound can lie far above the hull and still keep, since its bonds change only over high barriers.", "The groups are judged by their atoms' distances, and leave out bonds to metals.", "A label such as C1 counts that element's sites, in the structure's order.", "The formation energy is relative to fcc Ca, graphite, O₂ molecules, N₂ molecules, H₂ molecules and solid Br₂.", "Our list of phases has no other structure of this formula, so none was compared.", "The gap in r²SCAN+rVV10 is typically 20 to 30% too narrow, by our tests."], "structure": {"cell": {"a": 4.792, "b": 9.822, "c": 11.774, "alpha": 94.81, "beta": 97.2, "gamma": 101.99}, "sites": [["Ca", "1a", 0, 0, 0], ["C", "2i", 0.1214, 0.3221, 0.4648], ["C", "2i", 0.1635, 0.7241, 0.7012], ["C", "2i", 0.2793, 0.8083, 0.6242], ["C", "2i", 0.4384, 0.0579, 0.8152], ["C", "2i", 0.4479, 0.0825, 0.356], ["C", "2i", 0.4794, 0.9371, 0.306], ["O", "2i", 0.2067, 0.2346, 0.0687], ["O", "2i", 0.1732, 0.0282, 0.8223], ["O", "2i", 0.2382, 0.6215, 0.9613], ["O", "2i", 0.3633, 0.9218, 0.1016], ["N", "2i", 0.0897, 0.3571, 0.3564], ["N", "2i", 0.0981, 0.7784, 0.5203], ["N", "2i", 0.1989, 0.8372, 0.3004], ["H", "2i", 0.0388, 0.8756, 0.2538], ["H", "2i", 0.079, 0.2999, 0.0601], ["H", "2i", 0.1508, 0.8202, 0.3847], ["H", "2i", 0.2309, 0.4287, 0.3213], ["H", "2i", 0.2096, 0.7422, 0.2595], ["H", "2i", 0.2941, 0.6065, 0.0415], ["H", "2i", 0.2381, 0.7161, 0.7899], ["H", "2i", 0.3006, 0.3713, 0.5305], ["H", "2i", 0.2855, 0.1149, 0.2969], ["H", "2i", 0.3977, 0.284, 0.0564], ["H", "2i", 0.2471, 0.536, 0.9146], ["H", "2i", 0.3612, 0.0706, 0.4372], ["H", "2i", 0.3582, 0.0999, 0.6386], ["Br", "2i", 0.4581, 0.4089, 0.7783]], "relaxed_in": "r²SCAN+rVV10", "before_relaxation": {"source": "a measured one from the Crystallography Open Database", "space_group": "P-1", "cell": {"a": 4.891, "b": 10.085, "c": 11.879, "alpha": 95.77, "beta": 96.25, "gamma": 103.66}, "sites": [["Ca", "1a", 0, 0, 0], ["C", "2i", 0.11, 0.3188, 0.4655], ["C", "2i", 0.179, 0.7166, 0.6931], ["C", "2i", 0.2902, 0.8072, 0.6196], ["C", "2i", 0.4422, 0.0478, 0.8146], ["C", "2i", 0.4448, 0.0844, 0.3575], ["C", "2i", 0.4738, 0.9451, 0.3053], ["O", "2i", 0.1734, 0.2354, 0.065], ["O", "2i", 0.184, 0.0312, 0.8249], ["O", "2i", 0.2543, 0.618, 0.9586], ["O", "2i", 0.3631, 0.9416, 0.1048], ["N", "2i", 0.0677, 0.3636, 0.3671], ["N", "2i", 0.1062, 0.7802, 0.5196], ["N", "2i", 0.196, 0.8425, 0.2965], ["H", "2i", 0.0629, 0.8715, 0.2559], ["H", "2i", 0.082, 0.307, 0.078], ["H", "2i", 0.1499, 0.8326, 0.3662], ["H", "2i", 0.1778, 0.4325, 0.3442], ["H", "2i", 0.209, 0.762, 0.2622], ["H", "2i", 0.23, 0.574, 0.006], ["H", "2i", 0.2563, 0.7117, 0.7673], ["H", "2i", 0.2726, 0.3528, 0.5184], ["H", "2i", 0.3096, 0.1141, 0.3062], ["H", "2i", 0.324, 0.261, 0.021], ["H", "2i", 0.3372, 0.5741, 0.8986], ["H", "2i", 0.3669, 0.0733, 0.4286], ["H", "2i", 0.382, 0.0839, 0.646], ["Br", "2i", 0.4876, 0.4068, 0.7733]]}}, "values": {"formation_energy_eV_per_atom": -0.618, "energy_above_hull_meV_per_atom": 115, "cohesive_energy_eV_per_atom": 4.44, "band_gap_eV": 4.61, "gap_is_direct": false, "least_direct_gap_eV": 4.7, "density_g_per_cm3": 1.81, "volume_Å3_per_atom": 9.71, "magnetic_order": "none", "covalent_groups_of_non_metals_per_formula_unit": {"C6H9N3O2": 2, "H2O": 4}, "dimensions_of_bonding": 1, "is_polar": false, "nearest_neighbours_Å": {"O–H": 0.98, "N–H": 1.02, "C–H": 1.07, "C–O": 1.25, "C–N": 1.32, "C–C": 1.37, "Ca–O": 2.29, "H–Br": 2.33}, "neighbours": {"Ca": "6 O (2 at 2.29, 2 at 2.34 and 2 at 2.36 Å) [CaO₆ octahedron, angles 79 to 101°]", "C1": "1 H at 1.08 Å and 2 N at 1.32 and 1.35 Å (N–C–N 111°)", "C2": "1 H at 1.07 Å, 1 N at 1.37 Å and 1 C at 1.37 Å (N–C–C 106°)", "C3": "2 C at 1.37 and 1.49 Å and 1 N at 1.38 Å", "C4": "2 O at 1.25 and 1.26 Å (125° apart) and 1 C at 1.53 Å", "C5": "2 H at 1.09 Å (107° apart) and 2 C at 1.49 and 1.54 Å (C–C–C 114°)", "C6": "1 H at 1.09 Å, 1 N at 1.48 Å and 2 C at 1.53 and 1.54 Å", "O1": "2 H at 0.98 Å (107° apart) and 1 Ca at 2.34 Å", "O2 and O4": "1 C at 1.25 to 1.26 Å and 1 Ca at 2.29 to 2.36 Å", "O3": "2 H at 0.98 Å (106° apart)", "N1": "1 H at 1.02 Å and 2 C at 1.35 and 1.37 Å (C–N–C 108°)", "N2": "2 C at 1.32 and 1.38 Å (106° apart)", "N3": "3 H (1 at 1.03, 1 at 1.04 and 1 at 1.07 Å) and 1 C at 1.48 Å", "H1": "1 N at 1.04 Å, facing 1 O at 1.74 Å (N–H···O 168°)", "H2 and H10": "1 O at 0.98 Å, facing 1 O at 1.84 Å (O–H···O 164 to 178°)", "H3": "1 N at 1.07 Å, facing 1 N at 1.72 Å (N–H···N 173°)", "H4 and H5": "1 N at 1.02 to 1.03 Å, facing 1 Br at 2.43 to 2.45 Å (N–H···Br 143 to 175°)", "H6 and H11": "1 O at 0.98 Å, facing 1 Br at 2.33 to 2.40 Å (O–H···Br 152 to 166°)", "H7, H8, H9, H12 and H13": "1 C at 1.07 to 1.09 Å", "Br": "4 H at 2.33 to 2.45 Å"}, "lowest_mixture_of_other_formulas": [{"formula": "NH3·H2O", "space_group": "Pbca", "share_of_atoms": 0.255, "formation_energy_eV_per_atom": -0.675}, {"formula": "NH4Br", "space_group": "P-43m", "share_of_atoms": 0.218, "formation_energy_eV_per_atom": -0.6, "structure_is_from": "the Materials Project"}, {"formula": "C", "share_of_atoms": 0.182}, {"formula": "(NH4)2CO3·H2O", "space_group": "Pnma", "share_of_atoms": 0.154, "formation_energy_eV_per_atom": -0.855, "structure_is_from": "OQMD"}, {"formula": "NH4CH2O2N", "space_group": "Ibam", "share_of_atoms": 0.1, "formation_energy_eV_per_atom": -0.731, "structure_is_from": "the Materials Project"}, {"formula": "CaCO3", "space_group": "Pnma", "share_of_atoms": 0.091, "formation_energy_eV_per_atom": -2.484, "structure_is_from": "the Materials Project"}], "energy_above_that_mixture_meV_per_atom": 115}, "measured": ["The calculation began from the structure of COD 7229218 (Shemchuk et al., CrystEngComm, 2017, doi:10.1039/C7CE01326D).", "Measured: volume 10.20 Å³/atom (295 K, diffraction)."], "notes_on_the_results": {"notes": ["DFT reaches this structure both by itself and after a learned potential has taken the relaxation's first steps. No distortion of lower symmetry was looked for, except any that an order of spins or orbitals brings, so the crystal may be unstable against one.", "The strongest bonds, judged by their lengths, form chains, separate H₂O groups and single Br atoms, and the shortest contact between those is N–H at 1.72 Å. That joins two of one kind of part, and not parts of different kinds. Between atoms other than H it is N–N at 2.78 Å.", "The relaxed crystal is itself among the listed phases, and the Materials Project or the COD lists a sample in its space group.", "No moments survive from a start with parallel spins.", "The band gap is indirect, from the zone-boundary point k = (0.5, 0, 0) to Γ. The least direct gap lies at the zone-boundary point k = (−0.5, 0.5, 0.5). Here k is in the reciprocal axes of the conventional cell."]}, "run_times": {"relaxation_and_ground_state": ["The learned potential PET-MAD, first guess at the structure, which DFT may not use (55 atoms): 22 s on 4 vCPUs (Intel Xeon).", "r²SCAN+rVV10 single point, 2 runs (55 atoms, 20 k-points, spin-polarised): 14 to 15 s each on 16 vCPUs (AMD EPYC).", "r²SCAN+rVV10 relaxation, 3 runs (55 atoms): from 21 s (12 k-points, 12 steps) to 47 s (20 k-points, 16 steps) on 16 vCPUs (AMD EPYC), summing to 92 s.", "r²SCAN+rVV10 single point with band energies, 3 runs (55 atoms, 20 k-points): from 10 s (bands at 15 k-points) to 25 s (bands at 98 k-points) on 16 vCPUs (AMD EPYC), summing to 59 s.", "Together these used 49 vCPU-minutes."]}}